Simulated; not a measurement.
{"material": "amorphous ZrSiO₄", "defect": "interstitial N", "method": "These results are calculated by density functional theory, in the hybrid HSE06 unless a key names another functional. The film is modelled by 6 periodic cells, with no surface, which were chosen from 8 for a low energy, a wide gap and few dangling bonds. First the learned potential PET-MAD-S 1.6 quenched them from the melt at about 70 K/ps, with springs to keep hot anions from pairing. r²SCAN then aged each by keeping whichever of over 100 local disturbances lowered it, and r²SCAN+rVV10 relaxed it to zero stress. Plain r²SCAN then relaxed its atoms once more. Each site is a random hollow of a cell. The film only relaxes about the defect, and isn't melted or annealed with it, so an impurity that was there during growth may be bonded otherwise. The search can move the defect by a bond or more, and to another place at each charge. Our plane-wave PAW DFT code relaxed each charge at fixed volume and spin, first in r²SCAN (500 eV) from distorted starts and from the neighbouring charges' structures, and then in HSE06 (450 eV) from the best of those, at Γ. Spin–orbit coupling and zero-point motion are left out. Charged cells have Kumagai and Oba's correction, and vertical levels that of Gake et al., both in our own code, with the film's dielectric constants from perturbation theory in r²SCAN, at Γ in one to three of its cells.", "known_error": "In our tests, mostly on vacancies, H and main-group guests in oxides and nitrides, a site's thermodynamic level in HSE06 moved by 0.05 eV in VASP at the same structures (root mean square), by 0.2 in a cell four times as large, and by 0.2 with 60% more starts, which moved a mean of six sites by 0.1. Most hardly moved, and a few by 1 eV or more. Those starts moved HSE06's vertical levels by 0.4 eV, and formation energies in both HSE06 and r²SCAN by 0.2, apart from two sites in Si₃N₄. Where we compared them, HSE06's gaps of such cells lay from about 1.5 eV under measured ones (SiO₂ and AlN) to about 1 over (Nb₂O₅), so whether a level near an edge is in a real film's gap isn't settled.", "check_against_measurements": "In HSE06, eleven vertical levels in amorphous oxides were 0.9 eV from measured absorption, photoemission and detrapping energies (root mean square), which misses our bar of 0.6, though an absorption also has the attraction that these leave out. The error in a change was 1.2 eV, against 2.1 for predicting none. HSE06's thermodynamic levels in two silicate glasses failed against redox potentials in melts: under 80% of pairs were in order, and changes were worse than predicting none. A melt compensates each charge and these cells don't, and the errors follow the defect's charge, by about 1 eV for each unit.", "definitions": "A level is the Fermi level at which two relaxed charges are equal in energy, whatever barrier lies between them. A vertical level keeps the atoms of its first charge, and has no attraction between electron and hole. Each method's edges are its own highest filled and lowest empty levels of the same cell with nothing added. They can be tail states, and they and the film's own traps can lie on the miscoordinated atoms that a fast quench leaves. U is the level at which a charge gains an electron less that at which it loses one. It is given only at sites where every carrier is on or beside the defect, so its mean needn't be the difference of the mean levels. A carrier counts as spread if under about half of it lies in a sphere of 15 atoms' volume. So small a cell can't hold a shallow, hydrogen-like state. A state with no unpaired electron is spin-restricted. Each method has its own state of each charge, which is the lowest that it found, except that one with a spread carrier has to be 0.7 eV lower to count, and one with a carrier trapped elsewhere 0.5 eV. Charges that weren't tried can be lower, as the film itself can trap further carriers. A bond is any contact within 0.45 Å of the covalent radii's sum that no third atom bridges at over 80°. Formation energies have the Fermi level at the method's own valence edge, and exchange atoms with N₂ molecules. They leave out what the glass itself gained, where undoing the defect shows a gain. An atom's spin or share is that in its Voronoi cell.", "charges_tried": ["+1", "0", "−1", "−2", "−3"], "site": "2 of 6", "place_angstrom": [10.1, 8.63, 9.32], "the_host_cells_atoms_by_number_of_bonds_in_r2scan": {"O": {"2": 32, "3": 39, "4": 1}, "Si": {"4": 18}, "Zr": {"5": 3, "6": 7, "7": 8}}, "structure_before_relaxing_made_from_the_r2scan_host": {"lattice_angstrom": [[11.028, 0.114, 0.381], [0.112, 11.26, 0.017], [0.367, 0.01, 11.612]], "positions_angstrom": {"O1": [5.9, 6.84, 2.68], "O2": [11.51, 11.15, 10.94], "O3": [-0.08, 6.08, 7.48], "O4": [7.45, 10.49, 5.19], "O5": [1.99, 9.55, 8.91], "O6": [4.42, 2.88, 4.65], "O7": [8.17, 1.47, 6.29], "O8": [6.18, 8.03, 11.2], "O9": [11.1, 9.07, 1.96], "O10": [3.85, 5.33, 5.72], "O11": [1.14, 10.84, 6.61], "O12": [5.14, 4.31, 2.47], "O13": [6.89, -0.25, 10.3], "O14": [5.23, 5.64, 10.82], "O15": [6.33, 10.91, 7.71], "O16": [4.76, 4.67, 8.41], "O17": [9.39, 10.22, 3.48], "O18": [1.28, 6.15, 5.4], "O19": [2.7, 10.31, 11.41], "O20": [9.18, 3.65, 7.45], "O21": [5.06, 1.32, 9.52], "O22": [7.92, 8.37, 1.56], "O23": [2.5, 5.04, 3.43], "O24": [4.96, 10.0, 1.11], "O25": [2.21, 4.19, 0.99], "O26": [0.69, 2.37, -0.25], "O27": [0.73, 9.95, 4.07], "O28": [0.64, 6.53, 1.48], "O29": [8.57, 1.56, 2.5], "O30": [10.12, 5.06, 4.32], "O31": [0.73, 7.97, 10.87], "O32": [3.21, 3.15, 10.12], "O33": [4.71, 0.4, 5.49], "O34": [3.58, 7.67, 10.35], "O35": [8.69, 6.06, 6.06], "O36": [5.48, 9.4, 3.85], "O37": [2.67, 9.38, 2.21], "O38": [9.8, 10.63, 6.08], "O39": [6.49, 1.42, 3.72], "O40": [2.38, 7.22, 7.5], "O41": [5.49, 8.11, 7.44], "O42": [6.31, 1.74, 0.93], "O43": [1.35, 2.84, 3.07], "O44": [0.28, 8.41, 6.22], "O45": [6.96, 8.01, 5.37], "O46": [8.93, 7.3, 3.62], "O47": [3.3, 7.43, 4.28], "O48": [8.22, 8.9, 7.86], "O49": [6.65, 3.68, 10.05], "O50": [3.56, 2.24, 7.54], "O51": [9.72, -0.35, 8.96], "O52": [9.34, 9.4, 11.16], "O53": [7.37, 5.11, 3.98], "O54": [0.77, 3.35, 5.64], "O55": [2.47, 0.75, 9.19], "O56": [6.58, 3.38, 6.86], "O57": [9.16, 0.73, 11.39], "O58": [6.99, 6.0, 8.78], "O59": [2.14, 1.23, 4.93], "O60": [10.07, 3.92, 1.77], "O61": [9.07, 3.21, 11.47], "O62": [11.26, 11.65, 2.22], "O63": [9.76, 5.94, 11.79], "O64": [7.19, 10.71, 2.08], "O65": [4.05, 1.13, 2.92], "O66": [3.71, 9.79, 6.68], "O67": [3.67, 7.16, 1.07], "O68": [7.88, 1.68, 8.68], "O69": [7.44, 4.88, 1.45], "O70": [4.62, 10.0, 9.46], "O71": [3.1, 1.89, 0.81], "O72": [10.48, 1.61, 4.68], "Si73": [2.78, 5.98, 4.74], "Si74": [9.98, 10.76, 10.54], "Si75": [8.7, 5.94, 4.43], "Si76": [4.84, 7.13, 11.24], "Si77": [7.92, 2.66, 7.37], "Si78": [7.03, 1.06, 2.18], "Si79": [4.93, 1.39, 4.27], "Si80": [2.52, 2.94, 11.58], "Si81": [6.42, 5.31, 2.64], "Si82": [0.9, 2.18, 4.51], "Si83": [8.86, 4.54, 0.78], "Si84": [5.93, 5.01, 9.49], "Si85": [1.97, 10.68, 10.0], "Si86": [0.98, 7.07, 6.77], "Si87": [5.77, 11.04, 9.24], "Si88": [3.6, 1.94, 9.15], "Si89": [0.27, 9.91, 5.64], "Si90": [10.96, 10.26, 3.03], "Zr91": [4.66, 3.81, 6.65], "Zr92": [7.49, 2.06, 10.69], "Zr93": [2.79, 0.36, 6.58], "Zr94": [4.33, 8.17, 2.81], "Zr95": [1.81, 8.16, 0.52], "Zr96": [3.41, 11.06, 1.43], "Zr97": [10.44, 4.83, 6.52], "Zr98": [10.13, 1.74, 1.04], "Zr99": [8.72, 0.71, 4.54], "Zr100": [6.85, 9.54, 0.31], "Zr101": [3.47, 3.27, 2.59], "Zr102": [7.64, 8.94, 3.62], "Zr103": [0.59, 4.82, 2.38], "Zr104": [3.64, 8.48, 8.39], "Zr105": [9.83, 7.77, 0.8], "Zr106": [5.68, 9.64, 5.95], "Zr107": [8.45, 10.87, 7.6], "Zr108": [7.38, 7.28, 7.28], "N109": [10.1, 8.63, 9.32]}}, "gap_in_hse06_ev": 5.5, "gap_in_r2scan_ev": 4.24, "levels": [{"charges": "+1/0", "above_valence_edge_in_hse06_ev": 2.3, "below_conduction_edge_in_hse06_ev": 3.19, "above_valence_edge_in_r2scan_ev": 1.5}, {"charges": "0/−1", "above_valence_edge_in_hse06_ev": 2.98, "below_conduction_edge_in_hse06_ev": 2.52, "above_valence_edge_in_r2scan_ev": 2.19}, {"charges": "−1/−2", "above_valence_edge_in_hse06_ev": 4.06, "below_conduction_edge_in_hse06_ev": 1.44, "above_valence_edge_in_r2scan_ev": 3.0}, {"charges": "−2/−3", "above_valence_edge_in_hse06_ev": 2.98, "below_conduction_edge_in_hse06_ev": 2.52, "above_valence_edge_in_r2scan_ev": 2.56}, {"charges": "−1/−3", "above_valence_edge_in_hse06_ev": 3.52, "below_conduction_edge_in_hse06_ev": 1.98, "above_valence_edge_in_r2scan_ev": 2.78}], "vertical_levels": [{"from_charge": "+1", "to_charge": "0", "above_valence_edge_in_hse06_ev": 3.76, "below_conduction_edge_in_hse06_ev": 1.74}, {"from_charge": "0", "to_charge": "+1", "above_valence_edge_in_hse06_ev": 0.82, "below_conduction_edge_in_hse06_ev": 4.68}, {"from_charge": "0", "to_charge": "−1", "above_valence_edge_in_hse06_ev": 5.32, "below_conduction_edge_in_hse06_ev": 0.17}, {"from_charge": "−1", "to_charge": "0", "above_valence_edge_in_hse06_ev": 0.47, "below_conduction_edge_in_hse06_ev": 5.02}, {"from_charge": "−2", "to_charge": "−1", "above_valence_edge_in_hse06_ev": 0.35, "below_conduction_edge_in_hse06_ev": 5.15}, {"from_charge": "−2", "to_charge": "−3", "above_valence_edge_in_hse06_ev": 4.64, "below_conduction_edge_in_hse06_ev": 0.86}, {"from_charge": "−3", "to_charge": "−2", "above_valence_edge_in_hse06_ev": 1.14, "below_conduction_edge_in_hse06_ev": 4.35}], "u_by_charge_in_hse06_ev": {"0": 0.67, "−1": 1.08, "−2": -1.08}, "states_in_hse06": [{"charge": "+1", "unpaired_electrons": 0, "carriers": "on or beside the defect", "lowest_of_the_charges_tried_at_fermi_levels": "below 2.30 eV", "formation_energy_in_hse06_ev": 1.21, "formation_energy_in_r2scan_ev": 1.9, "correction_included_in_hse06_ev": 0.24, "bonds_of_the_added_N": "O at 1.21, Zr at 2.14, Zr at 2.33 Å", "new_bonds_between_anions": ["O48–N109 at 1.21 Å"], "other_minima": [{"uncorrected_energy_over_this_in_hse06_ev": 0.0, "unpaired_electrons": 2}, {"uncorrected_energy_over_this_in_hse06_ev": 0.14, "unpaired_electrons": 2}], "unpaired_electrons_tried_in_either_method": [0, 2], "starts": {"HSE06": 3, "r²SCAN": 25}, "largest_force_ev_per_angstrom": 0.041, "relaxed_positions_of_atoms_that_moved_over_0.15_angstrom": {"O7": [8.22, 1.64, 6.25], "O15": [6.45, 10.81, 7.79], "O16": [4.66, 4.56, 8.44], "O48": [8.91, 8.06, 8.43], "O58": [6.86, 5.91, 8.73], "Si77": [7.92, 2.82, 7.34], "Zr107": [8.45, 11.19, 7.55], "Zr108": [7.3, 7.08, 7.21], "N109": [8.3, 8.88, 7.79]}}, {"charge": "0", "unpaired_electrons": 1, "carriers": "on or beside the defect", "lowest_of_the_charges_tried_at_fermi_levels": "above 2.30 eV and below 2.98 eV", "formation_energy_in_hse06_ev": 3.52, "formation_energy_in_r2scan_ev": 3.4, "bonds_of_the_added_N": "O at 1.31, Zr at 2.07, Zr at 2.16 Å", "new_bonds_between_anions": ["O48–N109 at 1.31 Å"], "atoms_with_most_spin": [{"atom": "N109", "spin": 0.54}, {"atom": "O48", "spin": 0.39, "from_the_added_atom_angstrom": 1.3, "bonds": "N at 1.31, Zr at 2.09 Å"}], "unpaired_electrons_tried_in_either_method": [1, 3], "starts": {"HSE06": 2, "r²SCAN": 24}, "largest_force_ev_per_angstrom": 0.011, "relaxed_positions_of_atoms_that_moved_over_0.15_angstrom": {"O16": [4.68, 4.54, 8.45], "O48": [9.0, 8.05, 8.27], "O58": [6.85, 5.93, 8.73], "Zr107": [8.46, 11.08, 7.62], "N109": [8.12, 8.99, 7.99]}}, {"charge": "−1", "unpaired_electrons": 0, "carriers": "on or beside the defect", "lowest_of_the_charges_tried_at_fermi_levels": "above 2.98 eV and below 3.52 eV", "formation_energy_in_hse06_ev": 6.49, "formation_energy_in_r2scan_ev": 5.59, "correction_included_in_hse06_ev": 0.09, "bonds_of_the_added_N": "O at 1.44, Si at 1.70, Zr at 2.15, Zr at 2.18 Å", "new_bonds_between_anions": ["O52–N109 at 1.44 Å"], "unpaired_electrons_tried_in_either_method": [0, 2], "starts": {"HSE06": 1, "r²SCAN": 30}, "largest_force_ev_per_angstrom": 0.022, "relaxed_positions_of_atoms_that_moved_over_0.15_angstrom": {"O2": [11.58, 11.25, 10.82], "O28": [0.78, 6.5, 1.57], "O52": [8.8, 8.47, 10.7], "O57": [9.27, 0.92, 11.29], "Si74": [10.05, 10.93, 10.46], "Zr105": [9.71, 7.85, 0.64], "N109": [9.35, 9.65, 11.32]}}, {"charge": "−2", "unpaired_electrons": 1, "carriers": "on or beside the defect", "formation_energy_in_hse06_ev": 10.55, "formation_energy_in_r2scan_ev": 8.59, "correction_included_in_hse06_ev": 0.01, "bonds_of_the_added_N": "Zr at 2.15, Zr at 2.17, Zr at 2.40 Å", "atoms_with_most_spin": [{"atom": "N109", "spin": 0.88}], "other_minima": [{"uncorrected_energy_over_this_in_hse06_ev": 0.16, "unpaired_electrons": 1}], "unpaired_electrons_tried_in_either_method": [1], "starts": {"HSE06": 2, "r²SCAN": 22}, "largest_force_ev_per_angstrom": 0.037, "relaxed_positions_of_atoms_that_moved_over_0.15_angstrom": {"O1": [6.03, 7.17, 2.66], "O2": [11.76, 11.65, 10.66], "O3": [-0.07, 6.19, 7.6], "O4": [7.53, 10.38, 5.06], "O5": [2.18, 9.65, 9.23], "O6": [4.88, 2.95, 4.87], "O8": [6.04, 7.63, 11.34], "O9": [11.69, 8.86, 2.03], "O11": [1.38, 10.72, 6.5], "O12": [4.89, 4.72, 2.66], "O14": [4.97, 5.28, 11.09], "O15": [6.31, 11.11, 7.68], "O16": [4.78, 3.84, 8.78], "O17": [9.49, 9.99, 3.38], "O19": [3.05, 11.17, 11.32], "O20": [9.34, 3.55, 7.61], "O22": [8.08, 8.24, 1.15], "O23": [2.28, 4.95, 3.6], "O24": [4.98, 9.8, 1.02], "O25": [2.21, 4.53, 0.83], "O26": [0.55, 2.65, 0.0], "O28": [0.21, 6.15, 2.19], "O29": [8.55, 1.25, 2.47], "O30": [9.51, 5.19, 4.77], "O31": [0.66, 6.98, 10.97], "O32": [2.86, 3.07, 9.99], "O33": [4.65, 0.36, 5.32], "O34": [3.67, 7.29, 10.12], "O35": [8.46, 6.21, 6.63], "O36": [5.48, 9.29, 4.04], "O37": [3.07, 10.17, 2.6], "O39": [6.46, 1.2, 3.62], "O40": [2.36, 7.42, 7.49], "O41": [5.54, 7.99, 7.58], "O42": [6.18, 1.33, 0.91], "O43": [1.27, 2.77, 2.96], "O45": [7.03, 7.78, 5.35], "O46": [8.76, 7.27, 3.77], "O47": [3.21, 7.38, 4.04], "O48": [7.9, 9.17, 7.47], "O49": [6.78, 3.58, 10.44], "O50": [3.78, 2.34, 7.3], "O52": [10.23, 9.43, 11.02], "O53": [6.87, 5.39, 4.42], "O54": [0.41, 3.6, 5.18], "O55": [2.82, 0.84, 8.79], "O56": [6.79, 3.57, 6.95], "O57": [9.32, 0.67, 11.31], "O58": [6.5, 5.76, 8.93], "O59": [2.13, 1.56, 5.17], "O60": [9.8, 3.77, 2.17], "O61": [8.86, 2.96, 11.91], "O62": [11.19, 11.45, 2.1], "O63": [9.44, 5.54, 11.78], "O64": [7.2, 10.41, 1.98], "O65": [4.03, 1.59, 2.92], "O66": [3.97, 9.82, 6.84], "O67": [3.46, 7.2, 1.09], "O69": [7.33, 4.82, 1.93], "O70": [4.87, 9.9, 9.58], "O71": [3.13, 2.28, 0.78], "O72": [10.54, 1.48, 4.6], "Si74": [10.34, 10.88, 10.42], "Si75": [8.06, 6.42, 4.98], "Si76": [4.65, 6.86, 11.31], "Si78": [7.03, 0.74, 2.15], "Si80": [2.42, 3.18, 11.54], "Si81": [6.26, 5.57, 2.9], "Si83": [8.64, 4.36, 1.13], "Si84": [5.78, 4.65, 9.83], "Si85": [2.26, 11.06, 9.94], "Si88": [3.87, 2.3, 8.97], "Si90": [11.08, 10.04, 2.94], "Zr91": [4.89, 3.93, 6.56], "Zr92": [7.55, 1.84, 10.76], "Zr93": [2.98, 0.38, 6.59], "Zr94": [4.21, 8.53, 2.74], "Zr95": [1.35, 7.03, 0.9], "Zr96": [3.77, 11.4, 1.31], "Zr97": [10.23, 4.98, 6.66], "Zr99": [8.81, 0.49, 4.48], "Zr100": [6.71, 9.23, 0.05], "Zr101": [3.3, 3.59, 2.43], "Zr102": [7.58, 8.8, 3.45], "Zr103": [0.02, 4.55, 3.15], "Zr105": [9.33, 7.48, -0.23], "Zr106": [5.91, 9.49, 6.09], "Zr108": [7.37, 7.34, 8.04], "N109": [8.17, 7.97, 9.95]}}, {"charge": "−3", "unpaired_electrons": 0, "lowest_of_the_charges_tried_at_fermi_levels": "above 3.52 eV", "formation_energy_in_hse06_ev": 13.53, "formation_energy_in_r2scan_ev": 11.16, "correction_included_in_hse06_ev": 0.76, "bonds_of_the_added_N": "Si at 1.70, Si at 1.76, Zr at 2.02 Å", "other_minima": [{"uncorrected_energy_over_this_in_hse06_ev": 0.39, "unpaired_electrons": 0}], "unpaired_electrons_tried_in_either_method": [0], "starts": {"HSE06": 2, "r²SCAN": 14}, "largest_force_ev_per_angstrom": 0.026, "relaxed_positions_of_atoms_that_moved_over_0.15_angstrom": {"O1": [5.61, 6.51, 2.71], "O2": [11.38, 11.75, 10.76], "O3": [0.03, 5.94, 7.31], "O4": [7.31, 10.58, 5.1], "O5": [2.15, 10.24, 8.68], "O6": [4.54, 2.96, 4.73], "O7": [8.45, 1.37, 6.32], "O8": [6.11, 8.3, 10.99], "O9": [10.95, 8.72, 1.95], "O10": [4.24, 5.77, 5.4], "O11": [0.98, 10.61, 6.35], "O12": [5.23, 4.0, 2.34], "O13": [6.62, 0.1, 10.4], "O14": [5.61, 5.76, 10.63], "O16": [5.88, 5.47, 7.92], "O17": [9.23, 10.13, 3.33], "O18": [1.63, 6.19, 5.37], "O19": [2.63, 10.69, 11.29], "O21": [5.01, 1.63, 9.15], "O22": [6.74, 8.49, 1.87], "O23": [2.58, 4.63, 3.66], "O24": [4.78, 10.12, 1.1], "O25": [2.26, 4.18, 1.16], "O26": [0.74, 2.47, -0.14], "O27": [0.57, 9.7, 3.86], "O28": [0.68, 6.23, 2.59], "O30": [9.74, 5.01, 4.39], "O31": [1.4, 6.98, 11.52], "O32": [3.25, 3.31, 10.21], "O33": [4.67, 0.47, 5.64], "O34": [3.8, 7.47, 9.88], "O35": [8.45, 6.02, 6.14], "O36": [5.3, 9.3, 3.99], "O38": [9.63, 10.35, 5.92], "O40": [2.17, 7.51, 7.61], "O41": [5.44, 8.28, 7.55], "O42": [6.43, 1.97, 0.93], "O43": [1.4, 2.42, 2.98], "O44": [0.11, 8.16, 5.97], "O45": [6.89, 8.08, 5.48], "O46": [8.56, 7.24, 3.64], "O47": [3.12, 7.19, 3.41], "O49": [6.99, 3.79, 9.85], "O50": [3.88, 3.58, 7.69], "O51": [9.54, -0.52, 9.09], "O52": [9.01, 9.35, 11.39], "O53": [7.08, 4.99, 4.14], "O54": [0.42, 3.5, 5.02], "O55": [2.52, 1.52, 8.3], "O56": [6.72, 3.18, 6.76], "O57": [9.05, 0.59, 11.45], "O58": [7.81, 6.32, 9.15], "O59": [2.06, 1.44, 5.33], "O62": [11.16, 11.39, 2.02], "O64": [7.08, 10.9, 2.05], "O65": [4.01, 1.1, 3.07], "O66": [3.63, 9.71, 6.52], "O67": [3.77, 7.22, 0.78], "O69": [7.58, 4.86, 1.61], "O70": [4.57, 10.25, 9.34], "O72": [10.55, 1.27, 4.64], "Si73": [2.96, 5.99, 4.47], "Si74": [10.03, 10.54, 10.66], "Si75": [8.38, 5.92, 4.49], "Si76": [4.93, 7.19, 10.96], "Si77": [8.02, 2.52, 7.38], "Si78": [7.05, 1.22, 2.19], "Si81": [6.35, 5.11, 2.64], "Si82": [0.86, 2.01, 4.47], "Si84": [6.6, 5.3, 9.42], "Si85": [1.51, 10.45, 10.15], "Si87": [5.68, 11.34, 9.15], "Si88": [3.64, 2.5, 8.86], "Si89": [0.11, 9.68, 5.43], "Si90": [10.79, 10.05, 2.85], "Zr91": [5.1, 4.26, 6.39], "Zr93": [2.55, 0.18, 6.8], "Zr94": [4.69, 8.27, 2.41], "Zr95": [1.81, 7.49, 1.61], "Zr96": [3.16, 11.07, 1.37], "Zr97": [10.19, 4.83, 6.47], "Zr98": [10.18, 1.65, 0.87], "Zr100": [6.7, 9.77, 0.29], "Zr102": [7.47, 8.96, 3.7], "Zr103": [0.47, 4.39, 2.88], "Zr104": [3.6, 8.7, 8.39], "Zr105": [10.29, 7.8, 0.18], "Zr108": [7.21, 7.28, 7.42], "N109": [11.35, 9.37, 10.72]}}]}